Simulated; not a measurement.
{"formula": "PaOSeI", "space_group": "R3m", "property": "refractive index and optical absorption", "method": {"name": "r²SCAN+rVV10 by independent particles, moved to HSE06's gap, without excitons, local fields, phonons or spin–orbit coupling", "program": "dft", "known_error": "In our tests on 54 crystals with direct gaps over 1.2 eV, it missed the refractive index measured below the gap by 3% on average, while Abbe numbers were about a quarter too high, and absorption near the edge was often only half the measured."}, "notes": ["Local fields would lower the index and the absorption most for light polarised perpendicular to its layers. In our tests on four layered semiconductors, that index less the one within the layers was 0.2 to 0.6 too high, so a large birefringence may be half the real one, and a small one many times too small or of the wrong sign. If p, d or f levels of Pa and I form a band edge, spin–orbit coupling mixes them, which can brighten a weak or forbidden transition, though not one that parity forbids, and can shrink the spread between polarisations. r²SCAN+rVV10 misplaces the f levels of Pa, so the transitions from or to them are unreliable.", "The onsets share the error of HSE06's gap. In our three tests on gaps that end in an empty f level, HSE06 without spin–orbit coupling lay 0 to 1.1 eV above the measured optical gap.", "The remaining notes are on the crystal's structure and ground state.", "Few compounds of Pa have been made, so a missing competing phase is likelier than usual.", "The ground state's two gaps alone don't show whether spin–orbit coupling has inverted the bands.", "Where empty 5f levels set the gap, that in r²SCAN+rVV10 can be far narrower than a hybrid functional's, and we haven't tested it against measurement.", "With spin–orbit coupling a gap in r²SCAN+rVV10 is usually too narrow, unless the bands are inverted, so it needn't be nearer the real one than the gap without."], "caution": "Some of these results are doubtful; see the notes after them.", "structure": {"cell": {"a": 3.88, "c": 22.337}, "sites": [["Pa", "3a", 0, 0, 0], ["O", "3a", 0, 0, 0.3254], ["Se", "3a", 0, 0, 0.7478], ["I", "3a", 0, 0, 0.5575]], "relaxed_in": "r²SCAN+rVV10", "starting_structure": "a calculated one from the Alexandria database"}, "values": {"refractive_index_at_long_wavelengths": 2.94, "electronic_permittivity": 8.63, "refractive_index_at_589_nm": 3.68, "refractive_index_at_589_nm_by_polarisation": {"across c": 3.65, "along c": 3.74}, "birefringence_at_long_wavelengths": 0.159, "birefringence_at_589_nm": 0.089, "abbe_number": null, "onset_of_direct_absorption_at_1_per_μm_eV": 1.75, "onset_above_band_gap_eV": 0.17, "onset_of_direct_absorption_at_10_per_μm_eV": 1.95, "direct_absorption_at_589_nm_per_μm": 15, "efficiency_of_an_ideal_solar_cell_0.5_μm_thick_by_direct_absorption_percent": 24.9}, "ground_state": {"method": "r²SCAN+rVV10", "program": "dft", "energy_above_hull_meV_per_atom": 0, "magnetic_order": "none"}, "notes_on_the_results": {"notes": ["Every transition is moved up by 0.64 eV, which makes the least direct gap 1.69 eV, as in HSE06. The band gap in HSE06 is 1.58 eV, and without phonons nothing is absorbed between the two.", "The transition across r²SCAN+rVV10's least direct gap, at Γ, is weak: its Kane energy 2|p|²/m is 0.09 eV, as a mean over polarisations (0.14 across c and 0.00 along c). That is summed over the 2 transitions within about 0.03 eV of the lowest. The first transition at that point whose mean Kane energy is 1 eV or more lies 2.56 eV higher.", "Some polarisation reaches 1 per μm at 1.73 eV, and at 1.91 eV all of them do, a spread of 0.17 eV. By axis, it is first reached at 1.73 eV across c and 1.91 eV along c.", "Up to 9 eV, the mean ε₂, smoothed by 0.1 eV, has peaks of 9.3 at 3.0 eV, 6.7 at 6.8 eV and 6.0 at 7.4 eV.", "Light of 589 nm lies above the direct gap, so the index there is the real part of a complex one, which we haven't tested and which can change fast with the wavelength. The mean index doesn't rise from 656 nm to 486, where it is 3.80 and 3.49, so it has no Abbe number.", "Sunlight (AM1.5G) offers 26.2 mA/cm² above the band gap of 1.58 eV, of which a film 500 nm thick on a mirror, with no reflection at its front, absorbs 21.2 by direct transitions. With only the radiative loss of a perfect absorber with that gap, a film's efficiency would be 24.9%.", "Spin–orbit coupling, which is left out, narrows the least direct gap by 0.45 eV, and may move the onsets by as much. A solar cell's efficiency could be far from this one."]}, "run_times": {"this_property": ["HSE06 single point with band energies (4 atoms, 196 k-points, bands at 5 k-points): 50 s on 16 vCPUs (AMD EPYC).", "r²SCAN+rVV10 single point with independent-particle optics (4 atoms, 432 k-points, 57 bands, k·p interpolation between the k-points): 68 s on 4 vCPUs (Intel Xeon).", "r²SCAN+rVV10 single point with independent-particle optics (4 atoms, 432 k-points, 1 k-point for the optics, 19 empty bands): 52 s on 4 vCPUs (Intel Xeon).", "Together these used 21 vCPU-minutes."]}}